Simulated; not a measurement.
{"material": "amorphous Ge₁₇S₅₀Te₃₃", "nominal_atomic_percent": {"Ge": 17.0, "S": 50.0, "Te": 33.0}, "how_its_cells_were_made": "A learned potential (a NEP) cooled 6 melts of about 100 atoms (starting temperature 1200 K) at 0.7 K/ps, under 0.3 GPa, and another, PET-MAD, annealed them. VASP, in r²SCAN+rVV10 without spin, then relaxed each glass's atoms and volume at 0 K. The melts were cooled under a load, which was chosen to bring six trial glasses near their measured densities. So fast a quench leaves more disorder than a real glass has, and the composition may really crystallise or unmix.", "cell": "Number 5 of 6. One cell's values scatter about the glass's.", "atoms_in_the_cell": {"Ge": 17, "S": 50, "Te": 33}, "structure": {"method": "A learned potential's quench, last relaxed in r²SCAN+rVV10 by our DFT code.", "cubic_cell_side_angstrom": 14.52, "positions_angstrom": {"Ge": [[10.65, 13.55, 3.86], [14.47, 9.62, 0.88], [0.43, 12.8, 2.14], [8.98, 7.11, 0.2], [8.52, 10.95, 4.16], [6.14, 3.32, 3.79], [10.5, 6.71, 2.66], [2.54, 0.11, 0.21], [13.82, 6.85, 1.62], [10.0, 0.88, 6.62], [5.26, 2.62, 6.52], [4.1, 12.33, 9.26], [1.37, 12.8, 9.85], [1.98, 11.98, 6.53], [2.91, 11.28, 0.09], [8.14, 1.84, 8.73], [4.42, 2.25, 1.05]], "S": [[4.44, 3.97, 2.48], [14.41, 4.88, 0.74], [2.42, 11.73, 2.21], [8.26, 2.46, 10.86], [6.14, 12.66, 10.03], [7.07, 13.25, 0.24], [2.97, 14.28, 9.35], [7.12, 9.48, 3.09], [1.17, 10.21, 13.63], [13.33, 11.28, 1.82], [9.27, 0.68, 4.53], [0.37, 14.23, 0.42], [5.23, 10.13, 3.7], [2.83, 2.2, 13.98], [10.11, 9.95, 5.32], [6.17, 4.52, 5.68], [2.29, 13.78, 5.31], [9.41, 4.01, 4.05], [0.29, 12.12, 8.02], [6.48, 2.21, 0.15], [3.76, 0.36, 2.07], [3.37, 13.07, 13.36], [8.77, 14.31, 8.16], [12.55, 6.68, 3.47], [7.22, 12.2, 5.47], [4.3, 5.02, 13.11], [9.47, 12.17, 2.54], [9.21, 6.04, 4.37], [5.9, 2.15, 8.59], [7.64, 11.74, 13.56], [5.85, 1.32, 4.79], [12.26, 14.47, 2.69], [1.02, 8.17, 2.2], [9.5, 2.95, 7.35], [9.22, 7.47, 12.55], [10.55, 5.31, 9.79], [8.04, 3.53, 2.6], [1.29, 10.38, 5.08], [4.42, 8.72, 12.61], [2.69, 11.12, 10.53], [10.25, 5.37, 0.89], [9.74, 8.59, 1.69], [12.11, 0.25, 6.67], [3.18, 5.73, 5.37], [12.93, 8.21, 0.09], [12.04, 10.9, 9.6], [14.33, 13.27, 11.38], [3.06, 2.43, 6.53], [6.8, 6.75, 0.44], [4.05, 11.4, 7.23]], "Te": [[10.29, 1.65, 14.21], [14.52, 14.09, 4.34], [7.24, 8.11, 6.76], [3.41, 7.88, 6.46], [10.43, 5.09, 12.18], [9.95, 7.62, 9.01], [4.86, 9.59, 0.31], [6.46, 5.77, 12.7], [10.67, 2.2, 11.51], [6.57, 6.88, 9.08], [3.73, 7.4, 9.11], [11.18, 13.56, 14.05], [8.54, 10.27, 8.0], [2.27, 3.7, 8.55], [14.08, 2.28, 11.95], [13.37, 3.14, 2.04], [13.6, 10.97, 11.47], [5.53, 12.52, 3.8], [2.75, 7.03, 12.89], [13.61, 6.58, 11.26], [0.74, 2.85, 4.07], [0.47, 8.26, 9.65], [13.48, 1.29, 9.31], [6.91, 10.36, 10.26], [11.3, 12.33, 6.1], [1.06, 4.57, 11.54], [6.33, 0.41, 13.13], [14.09, 7.26, 7.2], [0.87, 5.61, 4.66], [10.94, 9.23, 11.08], [9.55, 12.58, 12.15], [13.68, 9.59, 5.78], [14.15, 3.55, 7.96]]}}, "density": {"method": "The volume that VASP's r²SCAN+rVV10 gave after the learned potential's quench.", "known_error": "It was about 4% under the measured density in 32 chalcogenide glasses and films.", "g_per_cm3": 3.82}, "thermal_conductivity": {"method": "Calculated by the harmonic theory of Allen and Feldman, in r²SCAN+rVV10 without spin, by our plane-wave PAW DFT code. That relaxed the cell's atoms again at its volume, to 0.003 eV/Å, and found its force constants by perturbation theory, at 300 eV and Γ. They were interpolated to 4×4×4 wavevectors. The long-ranged forces of the Born charges are left out in this cell, where the filled and empty levels at that k-point, which may be a defect's, lie within 0.5 eV, and the levels there are smeared by 0.05 eV. A mode's diffusivity sums its couplings to the others by the heat flux, and we gave that sum's delta function a Gaussian's standard deviation of 0.47 meV, which is four spacings of the lower half of the modes. The modes have Bose–Einstein statistics, and the structure is frozen at every temperature. Anharmonicity, the long free paths of sound waves, any electrons' heat and a film's interfaces are left out.", "known_error": "It usually reads low, and it failed its check on changes. For about 35 chalcogenide glasses and films at room temperature, it gave a median of about 0.75 of the measured value, and 0.6 to 1.15 for eight in ten. Most bulk selenides read about 0.7, as did Ge₂Sb₂Te₅, the best-measured film, while one laboratory's films and two Te-rich glasses mostly read high. It followed the changes among bulk Ge–Ga–Se glasses, but among like tellurides it did worse than assuming none. Other temperatures are unchecked, and many such glasses soften or crystallise below 600 K.", "at_300_k_w_per_m_k": 0.131, "along_x_y_and_z_at_300_k_w_per_m_k": [0.151, 0.131, 0.109], "by_temperature_w_per_m_k": {"100 K": 0.117, "150 K": 0.124, "200 K": 0.128, "250 K": 0.13, "300 K": 0.131, "400 K": 0.132, "500 K": 0.132, "600 K": 0.133}}, "run_times": ["r²SCAN+rVV10 relaxation, perturbation theory and Allen–Feldman sums in our DFT code (100 atoms): 649 s on 16 vCPUs (AMD EPYC)."]}